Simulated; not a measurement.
{"formula": "MgS2O7", "space_group": "P-1", "property": "thermal expansion", "method": {"name": "the quasi-harmonic approximation to first order (Grüneisen's relation), by finite displacements in r²SCAN", "program": "The DFT code for the forces and stresses, with our own scripts for the phonons and their sums", "known_error": "In our test of r²SCAN on 31 insulators without moments, mostly simple and all bonded in three dimensions, the mean coefficient near 300 K was typically 9% from the measured one, and nine in ten were within 20%, while the seven whose axes were compared, all uniaxial, were typically 1 × 10⁻⁶/K off along an axis and 4 at worst, which a crystal that expands more may exceed."}, "notes": ["The phonons are frozen waves at 4 special wavevectors, in supercells of up to 80 atoms, with the crystal pulled and pushed by up to 0.8%.", "The modes and the stiffness are kept as at 0 K, so above 300 K a real crystal's coefficient usually rises further than these do.", "The full quasi-harmonic approximation, which lets the crystal soften as it swells and here, as a simplification, takes each frequency as a straight line in the strain, tends to overshoot in insulators.", "The listed modes are at the volume of 0 K, and their Grüneisen parameters are for pressure from all sides. A single mode's is less sure than a group's, above all at a low frequency.", "Left out are defects, melting and other changes of phase, and any anharmonicity beyond the modes' shift with strain.", "A mean coefficient is over the directions, and at one temperature unless a range is named. The bulk moduli are Reuss's bound. Those at 0 and 300 K are the static lattice's at those temperatures' volumes, so they have only the softening that comes from swelling. The modes are grouped by frequency, and their Grüneisen parameters are weighted by heat capacity. Those, the thermal pressures and any compliances are at the volume of 0 K with zero-point motion, and the mean coefficient is the thermal pressure over three times the modulus there.", "Wavevectors q are in the reciprocal axes of the conventional cell.", "The remaining notes are on the crystal's structure and ground state.", "The gap in r²SCAN is typically 20 to 30% too narrow, by our tests."], "caution": "Some of these results are doubtful; see the notes after them.", "values": {"mean_linear_expansion_at_300_K_1e-6_per_K": 8.8, "expansion_by_axis_at_300_K_1e-6_per_K": {"a": 8.6, "b": -1.0, "c": 16.8}, "principal_expansions_at_300_K_1e-6_per_K": [-1.4, 10.2, 17.7], "mean_linear_expansion_by_temperature_1e-6_per_K": {"100 K": null, "200 K": 7.1, "300 K": 8.8, "400 K": 9.8, "500 K": 10.4, "700 K": 11.0, "1000 K": 11.5, "1300 K": null}, "mean_linear_expansion_from_300_to_1000_K_1e-6_per_K": 10.7, "fully_quasi_harmonic_expansion_at_300_K_1e-6_per_K": 8.9, "mean_gruneisen_parameter_at_300_K": 0.5, "mean_frequency_by_third_of_the_modes_cm-1": {"lowest": 154, "middle": 439, "highest": 1022}, "gruneisen_parameter_by_third_of_the_modes": {"lowest": 0.5, "middle": 0.6, "highest": 0.2}, "part_of_mean_expansion_by_third_of_the_modes_1e-6_per_K": {"lowest": 4.4, "middle": 4.0, "highest": 0.5}, "thermal_pressure_at_300_K_MPa_per_K": 0.96, "zero_point_swelling_percent_of_volume": 1.07, "volume_at_300_K_Å3_per_atom": 13.71, "density_at_300_K_g_per_cm3": 2.43, "static_bulk_modulus_GPa": 35, "bulk_modulus_at_0_K_GPa": null, "bulk_modulus_at_300_K_GPa": null, "heat_capacity_at_constant_pressure_at_300_K_J_per_K_mol_atoms": 15.7, "specific_heat_at_300_K_J_per_g_K": 0.781, "calculated_wavevectors": [{"at": "q = (1/4, 1/4, 1/4)", "percent_of_zone": 25.0, "modes_as_cm-1_and_gruneisen_parameter": [[66, -0.7], [71, -0.2], [85, -1.2], [92, -0.2], [98, 1.1], [105, 1.2], [117, 0.6], [127, 0.7], [132, 1.0], [146, 0.8], [148, 1.2], [164, 0.5], [166, 0.7], [172, 0.17], [180, 1.11], [200, 0.89], [230, -0.13], [259, 0.55], [270, 0.89], [283, 0.74], [293, 1.32], [302, 1.48], [323, 0.42], [327, 0.45], [329, 0.89], [341, 0.55], [352, 0.78], [371, 0.87], [373, 1.07], [402, 1.37], [455, 0.24], [457, 0.22], [507, 0.22], [514, 0.17], [548, 0.18], [561, 0.19], [564, 0.17], [568, 0.13], [592, 0.21], [597, 0.27], [603, 0.32], [615, 0.19], [654, 0.11], [662, 0.18], [746, 0.18], [753, 0.33], [757, 0.3], [801, 0.45], [1082, 0.23], [1089, 0.23], [1136, 0.2], [1145, 0.22], [1260, 0.18], [1269, 0.22], [1282, 0.18], [1295, 0.21], [1299, 0.24], [1307, 0.2], [1333, 0.18], [1364, 0.2]]}, {"at": "q = (1/4, 1/4, −1/4)", "percent_of_zone": 25.0, "modes_as_cm-1_and_gruneisen_parameter": [[64, 0.1], [76, -0.8], [87, -0.1], [93, -1.2], [100, 0.9], [112, 1.2], [113, 0.2], [118, 0.8], [131, 0.7], [135, 1.5], [150, 0.9], [163, 0.2], [169, 1.2], [175, 0.32], [185, 1.15], [208, 0.73], [234, 0.05], [242, 0.22], [267, 0.78], [278, 0.95], [290, 1.17], [306, 1.66], [325, 0.55], [330, 0.43], [335, 0.45], [342, 0.74], [355, 0.77], [363, 0.97], [381, 1.1], [407, 1.32], [456, 0.2], [457, 0.27], [504, 0.19], [515, 0.18], [550, 0.17], [557, 0.21], [566, 0.17], [569, 0.11], [591, 0.21], [596, 0.28], [601, 0.3], [616, 0.17], [657, 0.13], [660, 0.17], [743, 0.19], [754, 0.23], [764, 0.39], [792, 0.44], [1084, 0.23], [1086, 0.23], [1136, 0.2], [1145, 0.21], [1265, 0.19], [1272, 0.22], [1276, 0.18], [1292, 0.23], [1294, 0.22], [1306, 0.21], [1351, 0.19], [1353, 0.19]]}, {"at": "q = (1/4, −1/4, 1/4)", "percent_of_zone": 25.0, "modes_as_cm-1_and_gruneisen_parameter": [[59, -0.9], [65, -0.2], [80, 0.5], [91, -0.1], [97, 0.4], [102, 1.2], [107, 0.3], [114, 0.4], [138, 1.0], [141, 0.9], [146, 0.8], [161, 1.0], [171, 0.73], [178, 0.56], [184, 0.82], [191, 0.76], [230, -0.14], [260, 0.26], [272, 0.86], [285, 0.62], [290, 1.65], [317, 0.65], [326, 0.08], [328, 1.09], [336, 0.43], [349, 1.0], [358, 0.99], [367, 1.01], [372, 1.0], [400, 1.45], [457, 0.23], [458, 0.27], [506, 0.21], [514, 0.18], [550, 0.14], [555, 0.14], [559, 0.14], [565, 0.09], [577, 0.21], [586, 0.29], [605, 0.2], [606, 0.3], [657, 0.11], [661, 0.16], [741, 0.26], [748, 0.3], [760, 0.33], [769, 0.37], [1082, 0.23], [1084, 0.23], [1136, 0.2], [1145, 0.22], [1262, 0.2], [1271, 0.18], [1279, 0.19], [1286, 0.23], [1295, 0.2], [1302, 0.22], [1355, 0.17], [1376, 0.22]]}, {"at": "q = (−1/4, 1/4, 1/4)", "percent_of_zone": 25.0, "modes_as_cm-1_and_gruneisen_parameter": [[56, -0.3], [69, 0.6], [80, 0.6], [86, -0.3], [91, -0.4], [105, 0.4], [110, 0.6], [118, 0.7], [124, 0.8], [149, 1.1], [153, 1.1], [157, -0.2], [166, 0.6], [178, 0.75], [188, 1.43], [205, 0.97], [235, 0.02], [243, 0.37], [269, 0.88], [281, 0.83], [294, 0.95], [309, 1.26], [325, 0.55], [330, 0.35], [340, 0.73], [348, 0.96], [351, 0.88], [371, 1.1], [390, 0.85], [398, 1.29], [455, 0.2], [459, 0.26], [507, 0.23], [515, 0.17], [550, 0.12], [554, 0.21], [560, 0.16], [565, 0.07], [579, 0.21], [584, 0.28], [602, 0.25], [609, 0.23], [656, 0.1], [662, 0.17], [738, 0.25], [748, 0.26], [759, 0.39], [772, 0.34], [1081, 0.23], [1084, 0.23], [1136, 0.21], [1145, 0.21], [1266, 0.2], [1268, 0.22], [1277, 0.21], [1285, 0.19], [1297, 0.21], [1305, 0.22], [1359, 0.2], [1370, 0.19]]}]}, "structure": {"cell": {"a": 4.912, "b": 6.978, "c": 8.241, "alpha": 92.39, "beta": 94.72, "gamma": 105.92}, "sites": [["Mg", "1a", 0, 0, 0], ["Mg", "1h", 0.5, 0.5, 0.5], ["S", "2i", 0.0032, 0.6427, 0.2661], ["S", "2i", 0.3689, 0.7506, 0.811], ["O", "2i", 0.0885, 0.8072, 0.1643], ["O", "2i", 0.1597, 0.3208, 0.6034], ["O", "2i", 0.159, 0.8596, 0.8199], ["O", "2i", 0.2175, 0.5245, 0.8624], ["O", "2i", 0.2308, 0.5571, 0.3155], ["O", "2i", 0.3969, 0.1894, 0.0633], ["O", "2i", 0.4464, 0.7294, 0.6469]], "relaxed_in": "r²SCAN", "starting_structure": "a calculated one from the Materials Project"}, "ground_state": {"method": "r²SCAN", "program": "dft", "energy_above_hull_meV_per_atom": 0, "magnetic_order": "none"}, "notes_on_the_results": {"notes": ["As a check, a set that samples the zone more coarsely (3 special wavevectors, in supercells of up to 80 atoms) gives a mean coefficient of 8.4 × 10⁻⁶/K and a mean Grüneisen parameter of 0.48, both at 300 K. In one direction the two sets' coefficients differ by up to 1.5 × 10⁻⁶/K. Both sets were chosen by the learned potentials PET-OMAD and PET-MAD, which give 6.1 and 13.1 × 10⁻⁶/K for the mean coefficient at 300 K, on structures that the potentials relaxed and DFT didn't.", "By 1300 K its length in one direction has changed by over 1.7%, beyond which this first-order theory isn't trusted. At face value, and if the crystal stays solid, its mean coefficient is 11.7 × 10⁻⁶/K at 1300 K, which isn't counted as a result.", "At 100 K these wavevectors give a mean coefficient of 3.6 × 10⁻⁶/K, which may be far off and isn't counted as a result, since they stand poorly for the lowest modes.", "In the coarser set of wavevectors, the Grüneisen parameters of the groups of modes differ by up to 0.05, and their mean frequencies by up to 1%.", "Modes with a negative Grüneisen parameter cancel 8% of what the rest adds to the mean coefficient. In the coarser set that share is 15%.", "In so low a symmetry the expansion's principal directions needn't be the cell's axes. That of the lowest coefficient lies at 68° to a, 9° to b and 81° to c, and that of the highest at 83° to a, 82° to b and 18° to c. At the rate that holds at 300 K, α changes by −0.30°, β changes by −0.04° and γ changes by −0.32° for each 1000 K.", "The bulk modulus rises with the volume, where a crystal's usually falls. So only the static one is counted as a result, and the coefficients, which are divided by that at 0 K, are less sure.", "In DFT the crystal has no imaginary mode at the wavevectors that were calculated for these numbers, near the volume that zero-point motion gives it. It is stable throughout the zone in the learned potentials PET-OMAD, PET-MAD and PET-OMat, on structures that the potentials relaxed and DFT didn't.", "A separate calculation of its harmonic spectrum, by frozen waves, found no imaginary mode at its own wavevectors."]}, "run_times": {"this_property": ["The learned potential PET-OMAD, relaxation, and quasi-harmonic phonons in supercells (20-atom unit cell): 3.6 min on 16 vCPUs (AMD EPYC).", "The learned potential PET-MAD, relaxation, and quasi-harmonic phonons in supercells (20-atom unit cell): 3.3 min on 16 vCPUs (Intel Xeon).", "The learned potential PET-OMat, relaxation, and quasi-harmonic phonons in supercells (20-atom unit cell): 3.6 min on 16 vCPUs (AMD EPYC).", "r²SCAN single point, 2704 runs: from 4 s (20 atoms, 96 k-points) to 66 s (80 atoms, 12 k-points) on 16 vCPUs, summing to 21 h.", "Together these used 342 vCPU-hours."]}}